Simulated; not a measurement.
{"formula": "KRhAs2O7", "space_group": "P-1", "property": "refractive index and optical absorption", "method": {"name": "r²SCAN by independent particles, moved to HSE06's gap, without excitons, local fields, phonons or spin–orbit coupling", "program": "dft", "known_error": "In our tests on 54 crystals with direct gaps over 1.2 eV, it missed the refractive index measured below the gap by 3% on average, while Abbe numbers were about a quarter too high, and absorption near the edge was often only half the measured."}, "notes": ["If this gap lies between the filled and the empty d levels of Rh, excitations within that shell can absorb light far below it.", "The onsets share the error of HSE06's gap. In our tests on 13 compounds of Ru, Rh or Os without moments, to which it gave under 2.3 eV, HSE06's gap was always wider than the measured one, by 0.35 eV on average.", "The remaining notes are on the crystal's structure and ground state.", "In our tests on compounds of Rh, Ir, Pd, Pt or Au with oxygen or a halogen, the gap in r²SCAN was typically 30 to 50% narrower than HSE06's, which may itself be too wide."], "values": {"refractive_index_at_long_wavelengths": 1.89, "electronic_permittivity": 3.58, "refractive_index_at_589_nm": 1.94, "refractive_index_at_589_nm_by_polarisation": {"at 34° from c": 1.91, "at 46° from a": 1.94, "at 30° from b": 1.98}, "birefringence_at_long_wavelengths": 0.058, "birefringence_at_589_nm": 0.068, "abbe_number": 22, "onset_of_direct_absorption_at_1_per_μm_eV": 3.67, "onset_above_band_gap_eV": 0.23, "onset_of_direct_absorption_at_10_per_μm_eV": 3.96, "direct_absorption_at_589_nm_per_μm": 0, "efficiency_of_an_ideal_solar_cell_0.5_μm_thick_by_direct_absorption_percent": 0.7}, "structure": {"cell": {"a": 6.348, "b": 6.446, "c": 8.158, "alpha": 96.04, "beta": 104.36, "gamma": 104.21}, "sites": [["K", "1a", 0, 0, 0], ["K", "1b", 0, 0, 0.5], ["Rh", "2i", 0.3755, 0.6954, 0.2242], ["As", "2i", 0.1738, 0.4604, 0.81], ["As", "2i", 0.4821, 0.249, 0.333], ["O", "2i", 0.0892, 0.7069, 0.2852], ["O", "2i", 0.1996, 0.6547, 0.9726], ["O", "2i", 0.2357, 0.6013, 0.6434], ["O", "2i", 0.3025, 0.3718, 0.219], ["O", "2i", 0.3307, 0.2844, 0.8391], ["O", "2i", 0.4319, 0.0134, 0.2034], ["O", "2i", 0.4358, 0.2312, 0.5257]], "relaxed_in": "r²SCAN", "starting_structure": "a guess, made by putting other elements into another crystal's structure, and relaxing or resizing it with learned potentials"}, "ground_state": {"method": "r²SCAN", "program": "dft", "energy_above_hull_meV_per_atom": 0, "magnetic_order": "none"}, "notes_on_the_results": {"notes": ["Every transition is moved up by 1.58 eV, which makes the least direct gap 3.51 eV, as in HSE06. The band gap in HSE06 is 3.44 eV, and without phonons nothing is absorbed between the two.", "The transition across r²SCAN's least direct gap, at Γ, is forbidden or nearly so: its Kane energy 2|p|²/m is under 0.01 eV. The first transition at that point whose mean Kane energy is 1 eV or more lies 2.99 eV higher.", "Some polarisation reaches 1 per μm at 3.62 eV, and at 3.77 eV all of them do, a spread of 0.15 eV. The first polarisation lies at 28° from b and the last at 39° from c, 74° apart.", "Up to 11 eV, the mean ε₂, smoothed by 0.1 eV, has peaks of 1.9 at 4.3 eV, 5.0 at 6.8 eV and 2.5 at 10.5 eV."]}, "run_times": {"this_property": ["HSE06 single point with band energies (22 atoms, 40 k-points, bands at 4 k-points): 47 s on 16 vCPUs (Intel Xeon).", "r²SCAN single point with independent-particle optics (22 atoms, 60 k-points, 175 bands, k·p interpolation between the k-points): 43 s on 16 vCPUs (Intel Xeon).", "r²SCAN single point with independent-particle optics (22 atoms, 60 k-points, 1 k-point for the optics, 42 empty bands): 21 s on 16 vCPUs (Intel Xeon).", "Together these used 30 vCPU-minutes."]}}